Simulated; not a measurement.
{"formula": "PrRu2P2", "space_group": "I4/mmm", "property": "shifts of the vibrations at Γ with pressure", "method": {"name": "harmonic modes at Γ, from force constants by perturbation theory in r²SCAN, in cells with 2% less and more volume, with the shape and atoms relaxed", "program": "Our DFT code, with our own scripts for the modes and their slopes", "known_error": "In our only test on a metal, Sb, the slope was nearly twice the measured one, while in 14 insulators without moments, half of 62 measured slopes, all under 10 cm⁻¹ per GPa, were met within 0.4."}, "notes": ["A Grüneisen parameter is −d ln ν/d ln V, and a slope is that times the frequency over the bulk modulus, both at zero pressure and 0 K.", "In our tests, two codes' Grüneisen parameters differed by up to 0.15 for lines above 170 cm⁻¹, and mostly by up to 0.4 for those from 90 to 150, and none under 90 was compared. For a line near 90 cm⁻¹ that pressure softens fast, they were −5.9 and −4.4.", "In our tests on 20 non-magnetic metals in r²SCAN, 1.5 times the k-points along each axis changed the highest line's Grüneisen parameter by 3% or less in 18, and by 10 and 14% in the other two.", "The k-points can move a metal's low modes far: in our tests a denser mesh raised one by half in one metal, and made a large imaginary one real in another.", "Our tests of these vibrations against measurement had no crystal with a partly filled 4f shell in the core.", "The remaining notes are on the crystal's structure and ground state.", "Pr is calculated as trivalent, with its 4f electrons held in the core, so their moment and levels are left out. Its PAW file is pslibrary's, regenerated with an added f projector that was set by agreement with VASP."], "caution": "Some of these results are doubtful; see the notes after them.", "values": {"highest_mode_slope_cm-1_per_GPa": 1.1, "highest_mode_gruneisen_parameter": 0.3, "least_gruneisen_parameter_of_modes_from_50_cm-1": 0.1, "modes": [{"frequency_cm-1": 92, "symmetry": "Eu", "allowed_in": "infrared", "gruneisen_parameter": 4.1, "slope_cm-1_per_GPa": 3.6, "kinetic_energy_and_motion": "Pr 65%, Ru 29%"}, {"frequency_cm-1": 139, "symmetry": "A2u", "allowed_in": "infrared", "gruneisen_parameter": 3.4, "slope_cm-1_per_GPa": 4.4, "kinetic_energy_and_motion": "Pr 65%, Ru 27%"}, {"frequency_cm-1": 160, "symmetry": "B1g", "allowed_in": "Raman", "gruneisen_parameter": 0.1, "slope_cm-1_per_GPa": 0.1, "kinetic_energy_and_motion": "Ru 100%"}, {"frequency_cm-1": 221, "symmetry": "Eg", "allowed_in": "Raman", "gruneisen_parameter": 1.04, "slope_cm-1_per_GPa": 2.2, "kinetic_energy_and_motion": "Ru 65%, P 35%"}, {"frequency_cm-1": 318, "symmetry": "A2u", "allowed_in": "infrared", "gruneisen_parameter": 0.41, "slope_cm-1_per_GPa": 1.2, "kinetic_energy_and_motion": "P 77%, Ru 23%; stretches Ru–P"}, {"frequency_cm-1": 337, "symmetry": "Eu", "allowed_in": "infrared", "gruneisen_parameter": 0.49, "slope_cm-1_per_GPa": 1.6, "kinetic_energy_and_motion": "P 79%, Ru 21%; stretches Ru–P"}, {"frequency_cm-1": 361, "symmetry": "Eg", "allowed_in": "Raman", "gruneisen_parameter": 0.75, "slope_cm-1_per_GPa": 2.6, "kinetic_energy_and_motion": "P 65%, Ru 35%; stretches Ru–P"}, {"frequency_cm-1": 395, "symmetry": "A1g", "allowed_in": "Raman", "gruneisen_parameter": 0.3, "slope_cm-1_per_GPa": 1.1, "kinetic_energy_and_motion": "P 100%"}], "bulk_modulus_GPa": 105, "percent_change_of_axes_for_1_percent_of_volume": {"a": 0.11, "c": 0.78}}, "structure": {"cell": {"a": 4.025, "c": 10.658}, "sites": [["Pr", "2a", 0, 0, 0], ["Ru", "4d", 0, 0.5, 0.25], ["P", "4e", 0, 0, 0.3582]], "relaxed_in": "r²SCAN", "starting_structure": "a calculated one from the Materials Project"}, "ground_state": {"method": "r²SCAN", "program": "our DFT code", "energy_above_hull_meV_per_atom": 0, "magnetic_order_without_4f_moments": "none"}, "notes_on_the_results": {"notes": ["If it's really a metal, free electrons largely hide the infrared lines.", "A separate calculation of its harmonic spectrum, by frozen waves, found no imaginary mode at its own wavevectors."]}, "run_times": {"this_property": ["Our DFT code, r²SCAN relaxation in a fixed cell, 5 runs (5 atoms, 972 k-points): from 20 s (1 step) to 47 s (3 steps) on 4 vCPUs (Intel Xeon), summing to 2.5 min.", "Our DFT code, r²SCAN DFPT Γ-point phonons with their ground state, 3 runs (5 atoms, 972 k-points): 56 s to 3.0 min each on 16 vCPUs, summing to 5.7 min.", "Together these used 1.7 vCPU-hours."]}}